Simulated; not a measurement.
{"material": "amorphous SiO₂/largely crystalline HfO₂ with an oxide layer of 75% Sc and 25% Al", "family": "dipole layers between amorphous silica and largely crystalline hafnia", "design": {"dopant": "Sc", "codopant": "Al", "share": 25}, "added_cations_1e14_per_cm2": {"Al": 1.81, "Sc": 5.44}, "method": "Learned potentials made this structure. NEP89 quenched the two films, and PET-MAD relaxed them, and then, with every mass set to 25 u, melted the middle of the stack at 5000 K, held it at 3200 K for 4.5 ps, cooled it to 1400 K in 9 ps and then to 100 K, and relaxed it. r²SCAN at 500 eV (PAW, Γ point, dipole correction) then relaxed it for up to 12 steps, towards 0.12 eV/Å. Atoms tagged 0 stayed where the potentials put them, and those tagged 2 moved as one body. The undoped stacks' and crystalline oxides' values were calculated beforehand in the DFT code, with the same PAW files. A threshold shift is the vacuum step of a blank, which is the same stack with a layer of HfO₂, less this stack's.", "check_against_measurements": "This method missed its check: for six elements, differences between mean shifts were 0.32 V off, where 0.25 was allowed and predicting no change gives 0.44. That supports a large change's direction, and not its size. The other quantities are unchecked. Measured with Al alone, in other stacks: +40 mV for each 10¹⁴/cm² (Suarez-Segovia et al., IEEE Electron Device Letters), and +0.12 V for 0.56 nm of its oxide (Zheng et al., IEEE Transactions on Electron Devices, 2022). Measured with Sc alone, in other stacks: −0.05 V for a whole film of its oxide, with fixed charge taken out (Adachi et al., ECS Transactions 11(4), 157, 2007).", "limits": "There is no silicon channel, gate metal or fixed charge, and the layer was put at the interface by hand. The potentials have no explicit long-range electrostatics. PET-MAD's energies favour large dipoles more than r²SCAN's do, so it probably exaggerates differences between layers. The slab's free faces can set its gap. The melt's height is fixed by an assumed volume for each oxide, which the added thickness mostly repeats.", "note": "This is one small glass. Its step scatters from glass to glass by 0.6 to 1.2 V, depending on the layer, so only the mean of many is a prediction. A state's shares are as the DFT code divides it among the atoms, and another division would give other shares.", "zero_of_the_shifts": "The blank only adds HfO₂ to HfO₂, which should shift nothing, yet its vacuum step lies 0.26 ± 0.05 V from that of the stack with no layer, for an unknown cause. So the zero of these shifts is unsure by about that much, and those from the blank were mostly more negative than the measured ones. This layer's mean shift is negative from the blank and positive from the stack with no layer, so the calculation doesn't show which way it moves a threshold.", "threshold_shift_of_all_cells_V": {"mean": -0.063, "standard_error": 0.067, "cells": 127, "mean_from_the_stack_with_no_layer": 0.198}, "r2SCAN": {"vacuum_step_hafnia_less_silica_eV": -0.5, "slab_gap_eV": 4.015, "highest_filled_state_shares": {"O": 0.94, "Si": 0.0, "Hf": 0.06, "Sc": 0.0, "Al": 0.0}, "lowest_empty_state_shares": {"O": 0.35, "Si": 0.03, "Hf": 0.05, "Sc": 0.56, "Al": 0.01}, "threshold_shift_V": -0.729, "largest_force_left_eV_per_angstrom": 0.079, "dopants": {"Al": {"effective_coordination_number": 3.93, "oxygen_bond_angstrom": 1.781, "share_of_its_oxygens_on_Si": 0.5, "share_of_its_oxygens_on_Hf": 0.5}, "Sc": {"effective_coordination_number": 4.66, "oxygen_bond_angstrom": 2.055, "share_of_its_oxygens_on_Si": 0.57, "share_of_its_oxygens_on_Hf": 0.52}}, "Si_O_Si_bridges": 41, "oxygens_on_one_Si": 14, "O_O_bonds": 0}, "structure_from_the_learned_potentials": {"cell_angstrom": [10.5, 10.5, 29.0], "elements": "O Si O O Si Si O O O O O Si O Si O Si O O Si O O O O Si Si O Si O Si O Si O O O Si Si O O Si O O O Si O Si O Si Si Si O O O Si Si O O O Si O O O O O O O Si O O O O O O O O O Hf Hf O O O O O O O O Hf O O O O O O O Hf O O O O O O Hf Hf O O O O Hf O Hf Hf O O O Hf Hf O O O O Hf O O O Hf O Hf O O O Hf Hf Hf O Hf O Hf O Hf Hf Hf Hf O O Hf Sc Al O Sc O Sc O O Sc O O O O O O Sc O Sc O Al", "tags": "10000011001001100010110110111100101010111001000100110000111000100000101021221112222212211222121221111221111112211112122111212222222222111122111111111111111111111111", "positions_angstrom": [[8.532, 9.314, 9.781], [5.124, 1.172, 6.406], [5.323, 3.706, 8.744], [8.865, 1.651, 6.109], [7.66, 2.62, 6.628], [10.136, 1.412, 7.079], [9.371, 3.366, 16.316], [3.522, 0.327, 10.734], [8.237, 4.099, 6.376], [4.528, 6.225, 8.75], [2.129, 4.93, 12.31], [8.641, 9.618, 8.236], [7.549, 8.554, 5.385], [1.585, 8.96, 11.738], [0.179, 8.396, 12.406], [0.167, 6.698, 8.77], [8.772, 8.165, 7.534], [3.753, 8.69, 9.211], [2.83, 9.946, 9.553], [9.89, 0.076, 7.958], [9.033, 1.51, 10.51], [7.192, 10.216, 11.644], [0.75, 8.021, 7.974], [9.672, 7.203, 11.763], [7.575, 1.278, 11.281], [2.434, 0.303, 8.27], [7.388, 8.818, 10.799], [8.134, 7.718, 11.739], [2.217, 3.683, 11.223], [3.254, 4.248, 10.098], [5.025, 7.752, 8.795], [9.002, 6.321, 5.566], [6.277, 1.775, 10.429], [10.246, 2.674, 8.108], [8.624, 4.604, 15.644], [6.013, 2.256, 8.941], [2.842, 8.04, 12.022], [3.163, 4.462, 7.347], [9.89, 2.824, 9.8], [2.814, 2.427, 12.084], [1.669, 10.419, 12.58], [3.552, 1.296, 6.026], [1.809, 5.321, 7.045], [7.513, 2.243, 12.609], [9.44, 5.14, 6.594], [1.423, 5.681, 8.598], [2.34, 0.419, 6.66], [2.499, 7.759, 15.91], [8.935, 7.883, 5.926], [7.305, 10.165, 7.512], [1.442, 9.385, 10.202], [2.228, 6.826, 14.559], [4.047, 4.688, 8.739], [1.264, 8.144, 6.425], [5.156, 1.198, 8.044], [0.493, 4.634, 6.324], [6.153, 8.117, 9.981], [3.082, 0.843, 12.217], [0.883, 3.046, 10.503], [9.471, 5.82, 8.072], [0.996, 1.225, 6.255], [10.416, 8.448, 5.521], [4.063, 7.684, 16.41], [2.024, 6.709, 6.178], [6.22, 2.295, 5.916], [6.49, 9.203, 6.464], [7.465, 2.416, 8.232], [5.609, 8.139, 7.319], [10.292, 7.026, 10.284], [2.268, 9.375, 6.138], [9.03, 4.009, 10.478], [5.518, 10.246, 5.729], [4.415, 5.036, 23.565], [3.27, 4.063, 18.645], [6.899, 10.285, 21.798], [8.374, 3.285, 23.184], [6.042, 1.568, 16.834], [4.382, 9.599, 18.857], [7.771, 4.089, 14.303], [1.649, 3.282, 21.799], [4.417, 8.534, 23.562], [6.896, 3.286, 21.802], [9.622, 3.294, 21.597], [4.417, 1.535, 23.562], [5.854, 5.183, 19.986], [5.784, 5.036, 22.092], [4.374, 10.287, 21.605], [9.325, 6.756, 18.35], [10.198, 0.711, 15.212], [1.649, 6.782, 21.801], [1.975, 1.53, 23.612], [9.669, 1.537, 23.551], [8.375, 4.663, 19.687], [0.536, 5.032, 22.084], [1.961, 4.156, 15.33], [7.229, 8.536, 23.613], [1.974, 5.03, 23.614], [8.904, 1.313, 19.468], [1.281, 7.429, 16.955], [1.324, 2.831, 17.437], [8.967, 7.361, 16.466], [0.539, 8.531, 22.082], [4.371, 6.787, 21.607], [5.831, 1.63, 20.016], [2.302, 9.316, 15.302], [6.991, 10.435, 17.608], [4.423, 5.779, 18.694], [7.113, 8.19, 16.085], [3.398, 3.33, 16.521], [0.539, 1.531, 22.081], [7.23, 1.534, 23.612], [4.882, 10.326, 16.054], [6.022, 7.048, 18.238], [5.567, 8.972, 17.408], [1.607, 3.334, 19.29], [1.975, 8.533, 23.613], [7.365, 1.271, 15.256], [6.898, 6.785, 21.803], [1.652, 10.283, 21.796], [7.593, 6.458, 19.578], [2.874, 6.874, 19.074], [9.787, 5.76, 15.335], [9.668, 5.038, 23.558], [9.07, 9.794, 19.436], [9.669, 8.534, 23.553], [8.375, 6.783, 23.186], [4.369, 3.29, 21.607], [9.622, 6.786, 21.597], [7.227, 5.035, 23.615], [3.12, 3.281, 23.191], [8.375, 10.284, 23.183], [5.786, 1.534, 22.091], [9.625, 10.286, 21.597], [3.122, 10.281, 23.188], [7.674, 8.512, 19.921], [7.648, 2.848, 19.634], [2.156, 1.536, 19.948], [0.911, 6.972, 18.973], [3.121, 6.781, 23.191], [5.787, 8.536, 22.09], [4.022, 0.858, 19.552], [6.935, 2.965, 17.841], [0.772, 5.093, 19.864], [0.557, 2.527, 15.537], [0.498, 9.68, 14.355], [3.508, 0.225, 15.076], [9.359, 9.287, 17.503], [5.73, 6.354, 15.72], [4.044, 0.444, 13.411], [3.483, 6.448, 12.984], [9.795, 5.86, 12.624], [5.137, 6.272, 13.894], [8.419, 10.201, 15.963], [10.467, 3.412, 13.705], [0.312, 8.642, 19.908], [9.488, 8.665, 14.96], [4.189, 1.802, 17.732], [4.566, 5.036, 16.751], [2.508, 1.624, 15.438], [0.88, 5.236, 14.054], [5.258, 2.763, 15.262], [8.987, 3.953, 12.49], [7.598, 5.624, 16.393], [6.777, 2.577, 14.257]]}, "structure_after_r2SCAN": {"cell_angstrom": [10.5, 10.5, 29.0], "elements": "O Si O O Si Si O O O O O Si O Si O Si O O Si O O O O Si Si O Si O Si O Si O O O Si Si O O Si O O O Si O Si O Si Si Si O O O Si Si O O O Si O O O O O O O Si O O O O O O O O O Hf Hf O O O O O O O O Hf O O O O O O O Hf O O O O O O Hf Hf O O O O Hf O Hf Hf O O O Hf Hf O O O O Hf O O O Hf O Hf O O O Hf Hf Hf O Hf O Hf O Hf Hf Hf Hf O O Hf Sc Al O Sc O Sc O O Sc O O O O O O Sc O Sc O Al", "tags": "10000011001001100010110110111100101010111001000100110000111000100000101021221112222212211222121221111221111112211112122111212222222222111122111111111111111111111111", "positions_angstrom": [[8.529, 9.296, 9.774], [5.124, 1.172, 6.406], [5.323, 3.706, 8.744], [8.865, 1.651, 6.109], [7.66, 2.62, 6.628], [10.136, 1.412, 7.079], [9.279, 3.246, 16.23], [3.503, 0.33, 10.701], [8.237, 4.099, 6.376], [4.528, 6.225, 8.75], [2.057, 4.88, 12.252], [8.641, 9.618, 8.236], [7.549, 8.554, 5.385], [1.56, 8.938, 11.698], [0.152, 8.38, 12.36], [0.167, 6.698, 8.77], [8.772, 8.165, 7.534], [3.753, 8.69, 9.211], [2.815, 9.933, 9.545], [9.89, 0.076, 7.958], [9.011, 1.474, 10.477], [7.178, 10.19, 11.626], [0.75, 8.021, 7.974], [9.647, 7.182, 11.751], [7.561, 1.248, 11.256], [2.434, 0.303, 8.27], [7.38, 8.8, 10.787], [8.107, 7.69, 11.72], [2.193, 3.635, 11.191], [3.239, 4.223, 10.075], [5.025, 7.752, 8.795], [9.002, 6.321, 5.566], [6.26, 1.747, 10.414], [10.246, 2.674, 8.108], [8.529, 4.498, 15.601], [6.013, 2.256, 8.941], [2.803, 8.001, 11.964], [3.163, 4.462, 7.347], [9.878, 2.793, 9.794], [2.812, 2.402, 12.066], [1.646, 10.394, 12.533], [3.552, 1.296, 6.026], [1.809, 5.321, 7.045], [7.481, 2.206, 12.57], [9.44, 5.14, 6.594], [1.423, 5.681, 8.598], [2.34, 0.419, 6.66], [2.429, 7.65, 15.796], [8.935, 7.883, 5.926], [7.305, 10.165, 7.512], [1.419, 9.372, 10.165], [2.179, 6.726, 14.443], [4.047, 4.688, 8.739], [1.264, 8.144, 6.425], [5.156, 1.198, 8.044], [0.493, 4.634, 6.324], [6.149, 8.104, 9.968], [3.06, 0.813, 12.191], [0.878, 2.985, 10.47], [9.471, 5.82, 8.072], [0.996, 1.225, 6.255], [10.416, 8.448, 5.521], [3.99, 7.552, 16.277], [2.024, 6.709, 6.178], [6.22, 2.295, 5.916], [6.49, 9.203, 6.464], [7.465, 2.416, 8.232], [5.609, 8.139, 7.319], [10.272, 7.011, 10.273], [2.268, 9.375, 6.138], [9.01, 3.976, 10.448], [5.518, 10.246, 5.729], [4.253, 4.901, 23.356], [3.164, 3.916, 18.476], [6.737, 10.15, 21.589], [8.212, 3.151, 22.976], [5.943, 1.421, 16.731], [4.29, 9.439, 18.698], [7.663, 4.024, 14.258], [1.487, 3.147, 21.59], [4.255, 8.399, 23.353], [6.734, 3.152, 21.593], [9.46, 3.159, 21.388], [4.255, 1.4, 23.353], [5.737, 5.025, 19.789], [5.622, 4.901, 21.883], [4.212, 10.152, 21.396], [9.228, 6.651, 18.205], [10.062, 0.61, 15.08], [1.487, 6.647, 21.592], [1.813, 1.395, 23.403], [9.507, 1.403, 23.342], [8.276, 4.546, 19.513], [0.374, 4.898, 21.875], [1.844, 4.047, 15.26], [7.067, 8.402, 23.404], [1.812, 4.895, 23.405], [8.77, 1.216, 19.287], [1.184, 7.32, 16.807], [1.215, 2.647, 17.308], [8.892, 7.265, 16.331], [0.377, 8.396, 21.873], [4.209, 6.653, 21.398], [5.685, 1.488, 19.802], [2.242, 9.207, 15.204], [6.926, 10.311, 17.487], [4.294, 5.636, 18.519], [7.044, 8.087, 15.933], [3.319, 3.192, 16.375], [0.377, 1.397, 21.872], [7.068, 1.4, 23.403], [4.81, 10.179, 15.942], [5.898, 6.886, 18.042], [5.51, 8.827, 17.285], [1.503, 3.2, 19.14], [1.813, 8.399, 23.404], [7.258, 1.164, 15.145], [6.736, 6.65, 21.594], [1.49, 10.148, 21.587], [7.472, 6.32, 19.402], [2.755, 6.732, 18.897], [9.699, 5.632, 15.257], [9.506, 4.903, 23.349], [8.914, 9.691, 19.251], [9.507, 8.399, 23.344], [8.213, 6.649, 22.977], [4.207, 3.156, 21.398], [9.46, 6.652, 21.388], [7.065, 4.9, 23.406], [2.958, 3.146, 22.982], [8.213, 10.149, 22.974], [5.624, 1.4, 21.882], [9.463, 10.151, 21.388], [2.96, 10.147, 22.979], [7.512, 8.392, 19.684], [7.505, 2.753, 19.468], [2.031, 1.389, 19.774], [0.792, 6.849, 18.828], [2.959, 6.646, 22.982], [5.625, 8.401, 21.881], [3.876, 0.689, 19.377], [6.806, 2.878, 17.672], [0.654, 4.959, 19.676], [0.451, 2.404, 15.431], [0.434, 9.6, 14.287], [3.437, 0.105, 14.98], [9.284, 9.176, 17.324], [5.656, 6.216, 15.606], [4.043, 0.363, 13.345], [3.431, 6.365, 12.878], [9.753, 5.834, 12.592], [5.084, 6.154, 13.764], [8.309, 10.064, 15.798], [10.377, 3.344, 13.609], [0.175, 8.532, 19.718], [9.42, 8.543, 14.796], [4.059, 1.642, 17.561], [4.45, 4.914, 16.582], [2.392, 1.489, 15.264], [0.814, 5.167, 14.011], [5.15, 2.643, 15.15], [8.897, 3.938, 12.466], [7.514, 5.524, 16.344], [6.687, 2.499, 14.192]]}, "run_times": ["melt and quench of 2 cells with the learned potential PET-MAD, 64 runs (164 atoms): 2,057 to 5,938 s each on 4 vCPUs (AMD EPYC, Intel Xeon).", "r²SCAN relaxation, 128 runs (164 atoms): 103 to 852 s each on 16 vCPUs (AMD EPYC, Intel Xeon).", "HSE06 single point, 4 runs (164 atoms): 403 to 654 s each on 16 vCPUs (AMD EPYC)."]}